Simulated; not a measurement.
{"formula": "Ca3Mg2In2", "space_group": "Immm", "property": "electric field gradients and quadrupole couplings", "method": {"name": "r²SCAN", "program": "dft", "known_error": "In our tests on 74 crystals, 83 quadrupole couplings of various elements lay typically 10% from the measured ones, and within 25% four times in five, though small ones can be far off."}, "notes": ["The gradients are for atoms at rest. Vzz is the tensor's principal value of largest size. A coupling is the size of eQVzz/h, for the isotope's tabulated quadrupole moment Q (Stone, IAEA, INDC(NDS)-0833, 2021). A site's number counts its element's sites in the structure's order.", "Spin–orbit coupling is left out, which can move the gradients at and beside In. In our tests it moved some heavy elements' by next to nothing, and Bi's in Bi₂Se₃ by over half."], "caution": "Some of these results are doubtful; see the notes after them.", "values": {"sites": {"Ca1": {"Vzz_1e21_V_per_m2": -0.25, "asymmetry": 0.22, "isotope": "43Ca", "quadrupole_coupling_size_MHz": 0.248, "highest_NQR_line_MHz": 0.053}, "Ca2": {"Vzz_1e21_V_per_m2": 0.19, "asymmetry": 0.83, "isotope": "43Ca", "quadrupole_coupling_size_MHz": 0.191, "highest_NQR_line_MHz": 0.038}, "Mg": {"Vzz_1e21_V_per_m2": 1.96, "asymmetry": 0.17, "isotope": "25Mg", "quadrupole_coupling_size_MHz": 9.45, "highest_NQR_line_MHz": 2.82}, "In": {"Vzz_1e21_V_per_m2": 18.9, "asymmetry": 0.34, "Vzz_axis": "along a", "isotope": "115In", "quadrupole_coupling_size_MHz": 353, "highest_NQR_line_MHz": 58.2}}}, "structure": {"cell": {"a": 3.795, "b": 5.043, "c": 21.227}, "sites": [["Ca", "2a", 0, 0, 0], ["Ca", "4j", 0.5, 0, 0.3017], ["Mg", "4i", 0, 0, 0.4309], ["In", "4j", 0.5, 0, 0.1421]], "relaxed_in": "r²SCAN", "starting_structure": "a calculated one from the Alexandria database"}, "ground_state": {"method": "r²SCAN", "program": "dft", "energy_above_hull_meV_per_atom": 43, "magnetic_order": "none"}, "notes_on_the_results": {"notes": ["By Löwdin's projections, In's p orbital along the axis of Vzz holds 0.74 electrons, and the two across it 1.16 each on average. These counts move charge from anions to cations, so they compare only between sites with like neighbours, and to about 0.03 electron. In our tests such counts followed large changes of a gradient, but not always those of about 10%.", "At Ca1, Ca2 and Mg, a coarser mesh of k-points may change the gradient by up to a quarter, or by 0.04 × 10²¹ V/m² where it is small.", "Where the asymmetry is near 1, Vzz's sign and axis say little."]}, "run_times": {"this_property": ["r²SCAN single point with electric field gradients, 2 runs (7 atoms): 11 s (1,200 k-points) and 18 s (2,160 k-points) on 16 vCPUs (AMD EPYC).", "r²SCAN single point (7 atoms, 480 k-points): 21 s on 4 vCPUs (AMD EPYC).", "Together these used 9.1 vCPU-minutes."]}}